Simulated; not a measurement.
{"formula": "CrCoAs", "space_group": "Pnma", "property": "orbital make-up of the electronic states", "method": {"name": "r²SCAN, with Löwdin's projections of the states", "program": "our DFT code", "known_error": "In our tests on 61 crystals, our DFT code and VASP agreed within 0.05 eV on a centre and 1 point on a share nine times in ten, but another choice of orbitals often changes a share by 10 to 60% of itself, and typically moves a centre by 0.1 eV, or by 0.3 for an early metal's d and 0.7 for a metal's p."}, "notes": ["Our DFT code projects the states on free atoms' orbitals, made orthogonal by Löwdin's method, and our own script averages over energy, so counts and shares are approximate.", "A shell's centre is the mean energy of the middle 80% of its filled states, over all its element's atoms, and its marks are the means around their 10% and 90% points. Its count includes its share of the bonds, so a formally empty shell has one too.", "Energies are from the Fermi level, and states are counted down to −12 eV, or −17 for Cr 3d, As 4s and As 4p. A shell may have gaps between its marks, so its centre is a mean and needn't be a level. Weight in a distant band can pull a mark far out, and the centre too.", "Densities of states are of both spins, and are converged to about 5%, except beside narrow peaks and in dips. Those at the Fermi level are averaged over about 0.1 eV, so beside a steep edge they take in its tail.", "The rest of the states lies in shells that aren't named, such as most elements' outer s, or in no orbital, as between the atoms. Most metals' empty p shells aren't projected on, so their neighbours' counts and shares take in part of that weight.", "The remaining notes are on the crystal's structure and ground state.", "r²SCAN puts the magnetic metals Cr, Fe and Co too low in energy beside many of their compounds, so one that has been made can seem unstable, most of all where that element is among its competing phases.", "r²SCAN can give a metal moments that are too large, or that the real one lacks, and can choose the wrong order.", "r²SCAN's large moments on Cr made several metals' volumes over 5% too large in our tests."], "caution": "The crystal's structure or ground state is in some doubt; see the notes after the results.", "values": {"filled_shells": {"Cr 3d": {"electrons_per_atom": 5.1, "centre_eV": -2.3, "lower_mark_eV": -5.3, "upper_mark_eV": -0.8}, "Co 3d": {"electrons_per_atom": 7.9, "centre_eV": -2.28, "lower_mark_eV": -4.6, "upper_mark_eV": -0.9}, "As 4s": {"electrons_per_atom": 1.5, "centre_eV": -12.8, "lower_mark_eV": -13.7, "upper_mark_eV": -8.7}, "As 4p": {"electrons_per_atom": 3.9, "centre_eV": -5.16, "lower_mark_eV": -7.1, "upper_mark_eV": -2.3}}, "states_at_the_fermi_level_per_eV_per_atom": 0.35, "mean_states_per_eV_per_atom_in_ranges_from_the_fermi_level": {"−1.5 to 0 eV": 0.92, "−0.3 to 0 eV": 0.4, "0 to 0.3 eV": 0.59, "0 to 1.5 eV": 0.63}, "shares_at_the_fermi_level_percent": {"Cr 3d": 46, "Co 3d": 31, "As 4p": 16, "As 4s": 3, "the rest": 5}, "states_at_the_fermi_level_per_eV_per_atom_of_its_element": {"Cr 3d": 0.49, "Co 3d": 0.33, "As 4s": 0.028, "As 4p": 0.17}}, "structure": {"cell": {"a": 6.139, "b": 3.756, "c": 6.925}, "sites": [["Cr", "4c", 0.0231, 0.25, 0.1753], ["Co", "4c", 0.1432, 0.25, 0.5604], ["As", "4c", 0.2707, 0.25, 0.8752]], "relaxed_in": "r²SCAN", "starting_structure": "a calculated one from the Open Quantum Materials Database"}, "ground_state": {"method": "r²SCAN", "program": "our DFT code", "energy_above_hull_meV_per_atom": 56, "magnetic_order": "ferrimagnetic"}, "notes_on_the_results": {"notes": ["Within 1.5 eV of the Fermi level the density of states, per eV and atom and averaged over about 0.1 eV, is highest (1.78) at the lower end of that range. Within 1.5 eV of the Fermi level it is lowest (0.28) at +1.45 eV.", "The remaining notes are on the crystal's structure and ground state.", "Another structure of this formula, one from the Materials Project in space group P-62m, lies 9 meV per atom below the crystal.", "In its magnetic order, a distortion shifts atoms by up to 0.01 Å, which is averaged out in the structure that is given."]}, "run_times": {"this_property": ["Our DFT code, r²SCAN single point with density of states (12 atoms, 300 k-points, 1,980-point k-mesh for the density of states, spin-polarised): 2.6 min on 16 vCPUs (AMD EPYC)."]}}